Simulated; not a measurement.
{"film": "amorphous Al₃O₃N", "guest": "Cs", "method": "Plane-wave PAW DFT in our DFT code, at Γ, in fixed periodic cells with one added atom of the guest. Many starts were proposed by a learned potential, and r²SCAN found every structure here, with a cutoff of 330 eV, coarse grids and a held total spin. Energies are single points at those structures, with a free spin and the program's search for lower electronic states, in r²SCAN, r²SCAN+rVV10 and PBEsol at 570 eV, and in HSE06 and DD-PBE0 at 510 eV. (The cutoffs are smooth, and the program's warnings quote their upper ends, 10% higher.) Another method may prefer another site, spin or path than r²SCAN's. DD-PBE0 is PBE0 with 1/ε∞ of exact exchange, here 0.31. A full shell with a wide gap was tested for a magnetic state only in r²SCAN. There is no spin–orbit coupling, and no thermal or zero-point term. A cell's highest filled and lowest empty Kohn–Sham levels are given where they lie at the guest, shifted for its images, which can put them outside the gap.", "cells": "The film is modelled by 6 periodic cells, with no surface, which were chosen from 12 for a low energy and a wide gap. First the learned potential PET-MAD-S 1.6 quenched them from the melt at a median rate of about 60 K/ps, with springs to keep hot anions from pairing. r²SCAN, in an earlier build of our DFT code, then aged each by keeping whichever of over 100 local disturbances lowered it, and r²SCAN+rVV10 relaxed it to zero stress. This record uses 2 of them.", "check_against_measurements": "We found no measured energy of solution or charge level to check these against. Ten ions' bonds in silica, two silicate glasses and As₂Se₃ were a mean of 3.7% from those in X-ray absorption, and mostly too long, which missed our mark of 3%. The measured ions have compensating charges nearby, which these lack, and six are in a glass of another composition.", "known_errors": "Cells scatter by a median 0.14 eV, and in 10 trials another seed's first search moved the stablest energy by a mean of 0.15 eV (each about 6% of a typical one), and at worst by 0.65 eV. In cells four times as large, 9 energies at charge +1 moved by a mean of 0.02 eV (about 1%), 16 at +2 by 0.10 eV (2%), and 10 at higher charges by 0.25 eV (5%), and at worst by 0.53 eV. About a tenth of charged sites have a potential that is centred away from the guest, and can be further off. VASP's r²SCAN, at the same structures, differed from 21 energies of solution by a mean of 0.04 eV (1.5%). A search twice as hard found a site over 0.1 eV lower for 16 of 81 charges, and ended that much higher for 3. Real films have rarer and deeper sites, and other defects, than a few small cells do, and their density may differ.", "film_alone": {"atoms_in_a_cell": {"Al": 48, "N": 16, "O": 48}, "density_g_per_cm3": 3.19, "r²SCAN_permittivity_at_Γ_as_a_median_of_three_cells": {"static": 8.93, "optical": 3.19}, "gap_at_Γ_eV": {"r²SCAN": 3.8, "r²SCAN+rVV10": 3.74, "PBEsol": 3.14, "HSE06": 4.7, "DD-PBE0": 5.99}}, "definitions": "An energy of solution is that of moving one atom from its own crystal (bcc Cs, relaxed in each semilocal method on a dense mesh), or from the vacuum, to the lowest site found in a cell. Any electrons go to or from the middle of that method's gap. A real contact sets another Fermi level, and each eV higher adds the charge × 1 eV, so a negative energy needn't mean that the metal dissolves. A charge is the whole cell's, and needn't be the guest's oxidation state. Its images are corrected by Kumagai and Oba's scheme. Charges from 0 to +1 were tried. A learned potential relaxed over 100 starts in a cell, in its voids and its bonds, and at each charge r²SCAN relaxed the lowest few and some others. In cell 1 r²SCAN also started from low sites found there for Rb. The guest replaces no atom, so a slow reaction with the film could end lower. A charge has values only if r²SCAN leaves no loose electron, hole or spin in the film in at least half of the cells, though the film's own bonds may take up or give a pair of electrons. A level under 0 or over the gap lies in a band. Two of the film's atoms count as bonded up to 0.33 Å over their covalent radii's sum, unless both are Si, Ge, B or P and they share two or more N, O or C neighbours. A bond is listed as broken or made only if their distance also changes by over 0.5 Å, and a metal's contacts with metals, Si or Ge aren't listed.", "stablest_charge_at_mid-gap": {"r²SCAN": "+1", "r²SCAN+rVV10": "+1", "PBEsol": "+1", "HSE06": "+1", "DD-PBE0": "+1"}, "its_mean_energy_of_solution_eV": {"from_its_crystal": {"r²SCAN+rVV10": 1.15, "PBEsol": 1.01}, "from_the_free_atom": {"r²SCAN+rVV10": 0.38, "PBEsol": 0.24, "HSE06": 0.86, "DD-PBE0": 0.68}}, "references'_moments_μB": {"the_free_atom": 1.0}, "methods_agree_on": {"the_sign_from_its_crystal": true, "the_sign_from_the_free_atom": true}, "by_charge": {"+1": {"mean_from_its_crystal_eV": {"r²SCAN+rVV10": 1.15, "PBEsol": 1.01}, "mean_from_the_free_atom_eV": {"r²SCAN+rVV10": 0.38, "PBEsol": 0.24, "HSE06": 0.86, "DD-PBE0": 0.68}, "r²SCAN_lowest_sites": {"cell 1": {"charge_correction_in_that_eV": 0.24, "film's_bonds_changed": {"broken": {"Al–N": 1, "Al–O": 1}, "made": {"Al–O": 2}}, "neighbours_Å": "N 2.68, O 2.71, O 2.81, O 2.81, O 2.86, O 2.87, Al 2.92, O 2.93, Al 2.98, O 3.07, N 3.64", "guest's_Bader_charge_e": 0.77, "cell's_moment_μB": 0, "highest_filled_level": {"over_the_film's_valence_edge_eV": 0.12, "share_on_the_guest": 0.07}, "atoms_within_3.6_Å_of_the_guest_xyz": "N -0.84 2.36 0.95; O 0.30 -1.76 2.04; O 1.84 1.84 -1.07; O 0.39 0.67 -2.70; O -2.41 0.01 -1.53; O -2.02 -0.78 1.88; Al 2.04 0.23 -2.08; O 0.73 0.87 2.70; Al -1.17 -0.17 -2.73; O -1.11 -2.85 -0.27; Al -1.32 -2.36 1.47; Al -0.65 -0.35 3.08; O 1.80 -1.64 -2.12; Al 0.51 2.55 2.09; Al 2.09 -2.24 1.82; Al 0.83 2.45 -2.48"}, "cell 2": {"from_its_crystal_eV": 1.03, "charge_correction_in_that_eV": 0.32, "film's_bonds_changed": {"broken": {"Al–N": 1, "Al–O": 1}, "made": {"Al–O": 4, "Al–N": 1}}, "neighbours_Å": "O 2.73, O 2.79, O 2.80, O 2.82, N 2.83, O 2.92, Al 2.98, O 2.99, Al 3.04, O 3.07, O 3.10, O 3.16", "guest's_Bader_charge_e": 0.77, "cell's_moment_μB": 0, "atoms_within_3.6_Å_of_the_guest_xyz": "O -0.22 0.33 -2.70; O 2.73 -0.55 0.05; O -1.69 -1.71 1.43; O 1.06 -1.92 1.77; N 0.36 2.67 0.89; O -1.92 1.98 -0.97; Al -0.04 -2.88 0.76; Al -1.85 0.70 -2.23; O -2.73 -0.46 -1.13; Al -0.02 1.78 2.47; O 1.37 0.59 2.68; O -1.65 1.09 2.39; O 1.49 -1.78 -2.15; Al -0.47 3.12 -0.84; Al 2.58 -0.54 1.93; Al -2.52 -2.08 -0.15; N -1.03 -3.01 -0.81; Al 1.38 -0.24 -3.07; O 1.26 2.87 -1.51; Al 1.99 2.89 0.11; Al -2.27 -0.57 2.69; Al 2.69 -2.28 -0.62"}}}}, "charges_with_no_value": {"0": "In r²SCAN an electron lies in the film, away from the guest, in most or all of the cells."}, "run_times": ["the guest's starting places, by geometry alone, 2 runs: 8 to 10 s each on 4 vCPUs (AMD EPYC 9755).", "relaxations with a learned potential, and not DFT, 8 runs (113 atoms): 5 to 18 s each on one shared H100.", "relaxations at each charge, in r²SCAN at the searches' cutoff, in our DFT code, 2 runs (113 atoms): 32 to 40 s each on one H100.", "relaxations at each charge, in r²SCAN at the searches' cutoff, in our DFT code, 2 runs (113 atoms): 2 to 31 s each on 4 vCPUs (AMD EPYC 9755).", "single points in r²SCAN, then r²SCAN+rVV10, then PBEsol, with the search for lower states, in our DFT code, 4 runs (112 to 113 atoms): 37 to 101 s each on 8 vCPUs (AMD EPYC, AMD EPYC 9755).", "single points in HSE06, then DD-PBE0, with the search for lower states, in our DFT code, 2 runs (112 atoms): 12 to 13 s each on one H200.", "relaxations of the film with the guest taken out, in r²SCAN at the searches' cutoff, in our DFT code, 2 runs (112 atoms): 56 to 63 s each on 4 vCPUs (AMD EPYC 9755).", "single points in r²SCAN, with the search for lower states, in our DFT code, 2 runs (112 atoms): 35 s each on 8 vCPUs (AMD EPYC 9755).", "single points in HSE06, then DD-PBE0, with the search for lower states, in our DFT code, 2 runs (113 atoms): 14 to 27 s each on one H100.", "the free atom in r²SCAN, in our DFT code (1 atoms): 30 s on 8 vCPUs (AMD EPYC).", "the free atom in r²SCAN+rVV10, in our DFT code (1 atoms): 37 s on 8 vCPUs (AMD EPYC).", "the free atom in PBEsol, in our DFT code (1 atoms): 22 s on 8 vCPUs (AMD EPYC).", "the free atom in HSE06, in our DFT code (1 atoms): 32 s on 8 vCPUs (AMD EPYC).", "the free atom in DD-PBE0, in our DFT code (1 atoms): 42 s on 8 vCPUs (AMD EPYC 9755).", "the guest's own crystal, relaxed in r²SCAN, in our DFT code (1 atoms): 26 s on 8 vCPUs (AMD EPYC).", "the guest's own crystal, relaxed in r²SCAN+rVV10, in our DFT code (1 atoms): 19 s on 8 vCPUs (AMD EPYC).", "the guest's own crystal, relaxed in PBEsol, in our DFT code (1 atoms): 12 s on 8 vCPUs (AMD EPYC)."]}